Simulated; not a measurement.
{"formula": "MnGa2O4", "space_group": "Fd-3m", "property": "infrared spectrum", "method": {"name": "PBEsol+U (U = 3.9 eV on Mn), from the harmonic vibrations at Γ and the Born charges", "program": "dft", "known_error": "In our tests of r²SCAN on 200 measured infrared and Raman lines of 41 crystals, half of the frequencies were within 1.6% and nine in ten within 7%, soft ones worst, but no intensity was compared with a measurement; none of those tests was in PBEsol+U."}, "notes": ["By symmetry, the optical modes are A1g + Eg + 3T2g, seen in Raman spectra alone; 4T1u, seen in infrared spectra alone; and 2A2u + 2Eu + T1g + 2T2u, seen in neither.", "The lines are at their harmonic, transverse frequencies. Stability away from Γ wasn't calculated. Only some are described one by one, mostly the strongest. Intensities are areas, averaged over directions and for a mole of the formula as it's written. A relative one has the largest as 100, and is null where symmetry forbids the line. Only the main shares of the kinetic energy are given. A line with no motion named may still stretch bonds.", "The remaining notes are on the crystal's structure and ground state.", "In our tests on oxides of divalent Mn or Ni, the gap in r²SCAN with a U was mostly too narrow, by up to 1.8 eV.", "r²SCAN+U can choose the wrong magnetic order, or give one to a crystal that really has none."], "values": {"infrared_active_lines": 4, "strongest_line_cm-1": 376, "its_intensity_km_per_mol": 2664, "total_intensity_km_per_mol": 4348, "highest_polar_longitudinal_frequency_cm-1": 639, "lines": [{"frequency_cm-1": 132, "symmetry": "T2u", "relative_intensity": null, "raman_active": false, "kinetic_energy": "Ga 93%"}, {"frequency_cm-1": 321, "symmetry": "T1u", "relative_intensity": 36, "raman_active": false, "kinetic_energy": "Ga 62%, Mn 23%"}, {"frequency_cm-1": 376, "symmetry": "T1u", "relative_intensity": 100, "raman_active": false, "kinetic_energy": "O 61%, Ga 37%", "motion": "stretches Ga–O"}, {"frequency_cm-1": 540, "symmetry": "T1u", "relative_intensity": 27, "raman_active": false, "kinetic_energy": "O 91%", "motion": "stretches Mn–O and Ga–O"}, {"frequency_cm-1": 682, "symmetry": "A1g", "relative_intensity": null, "raman_active": true, "kinetic_energy": "O 100%", "motion": "stretches Mn–O and Ga–O"}], "all_absorbing_lines_cm-1": [174, 321, 376, 540], "their_relative_intensities": [0, 36, 100, 27]}, "structure": {"origin_choice": 2, "cell": {"a": 8.454}, "sites": [["Mn", "8a", 0.125, 0.125, 0.125], ["Ga", "16d", 0.5, 0.5, 0.5], ["O", "32e", 0.2642, 0.2642, 0.2642]], "relaxed_in": "r²SCAN+U (U = 1.7 eV on Mn)", "starting_structure": "a calculated one from the Open Quantum Materials Database"}, "ground_state": {"method": "r²SCAN+U", "program": "dft", "energy_above_hull_meV_per_atom": 0, "magnetic_order": "antiferromagnetic"}, "notes_on_the_results": {"notes": ["Perturbation theory here doesn't take r²SCAN+U with spin, so the crystal was relaxed again in PBEsol+U, with a U of 3.9 eV on Mn. These results are for that crystal, and the structure that is given is the one from which it began. The new cell is 0.4% larger, and its gap on the k-mesh is 1.97 eV.", "The Born charges, as means over directions and each element's atoms, are 2.26 for Mn, 3.08 for Ga and −2.11 for O. A flat surface's strongest phonon polariton, at which the permittivity is −1, lies at 611 cm⁻¹."]}, "run_times": {"this_property": ["PBEsol+U single point, 2 runs (14 atoms, spin-polarised): 10 s (4×4×4 k-mesh) and 28 s (7×7×7 k-mesh) on 4 vCPUs (AMD EPYC).", "PBEsol+U relaxation (14 atoms, 4×4×4 k-mesh, spin-polarised, 4 steps): 30 s on 4 vCPUs (AMD EPYC).", "PBEsol+U single point with band energies, 2 runs (14 atoms, 7×7×7 k-mesh, spin-polarised): 27 s (bands at 9 k-points) and 35 s (bands at 33 k-points) on 4 vCPUs (AMD EPYC).", "PBEsol+U DFPT Γ-point phonons, permittivity and Born charges with their ground state (14 atoms, 5×5×5 k-mesh, 6×6×6 k-mesh for the field's response in a reduced basis, spin-polarised): 82 s on 16 vCPUs (AMD EPYC).", "Together these used 31 vCPU-minutes."]}}